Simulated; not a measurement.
{"formula": "TlAcFe2O6", "space_group": "Imm2", "property": "relaxed structure and formation energy", "method": {"name": "r²SCAN+U (U = 2.5 eV on Fe)", "program": "our DFT code", "known_error": "On oxides and halides with a U in our tests, it missed measured formation enthalpies by 0.03 eV per atom and volumes by 1% on average."}, "notes": ["A learned potential took the relaxation's first steps, and DFT finished it. No distortion of lower symmetry was looked for, except any that an order of spins or orbitals brings, so the crystal may be unstable against one.", "The values with spin–orbit coupling rest on a further run, with no atom moved and the spins started along c. All the others leave it out. In our tests on six compounds, our DFT code and VASP differed by 0.01 eV per atom on average in the coupling's effect on the formation energy.", "The hull is built from a list of measured and predicted phases of these elements, in the same method. Most of those were relaxed by a learned potential and then loosely by DFT, which in a few left the potential's cell as it was.", "The energies of the metals with a U, and of O₂, F₂ and Cl₂, each have a shift that is fitted to measured formation enthalpies.", "A label such as O1 counts that element's sites, in the structure's order.", "The formation energy is relative to hcp Tl, Fe's fitted energy, fcc Ac and O₂'s fitted energy.", "Our list of phases has no other structure of this formula, so none was compared.", "Actinium has no stable isotope, so this crystal is radioactive.", "In our tests on oxides, the gap in r²SCAN with a U missed measured ones by 0.5 eV on average, and was about as often too wide as too narrow.", "r²SCAN+U can choose the wrong magnetic order, or give one to a crystal that really has none."], "values": {"formation_energy_eV_per_atom": -2.023, "energy_above_hull_meV_per_atom": 45, "band_gap_eV": 0.85, "gap_is_direct": false, "least_direct_gap_eV": 1.36, "density_g_per_cm3": 8.7, "volume_Å3_per_atom": 12.2, "magnetic_order": "antiferromagnetic", "kind_of_order_is_decided_in_this_method": true, "net_moment_μB_per_formula_unit": 0.0, "formation_energy_with_spin_orbit_eV_per_atom": -2.011, "band_gap_with_spin_orbit_eV": 0.87, "dimensions_of_bonding": 3, "is_polar": true, "nearest_neighbours_Å": {"Fe–O": 1.96, "Tl–O": 2.19, "Ac–O": 2.41}, "neighbours": {"Tl": "7 O (1 at 2.19, 4 at 2.34 and 2 at 2.87 Å) [distorted TlO₅ square pyramid; 5 more O at 3.23 to 3.32 Å]", "Fe": "6 O at 1.96 to 2.12 Å [FeO₆ octahedron, angles 81 to 98°]", "Ac": "11 O at 2.41 to 2.99 Å [1 more O at 3.09 Å]", "O1": "2 Fe at 2.12 Å, 1 Tl at 2.19 Å and 2 Ac at 2.92 Å", "O2": "2 Fe at 1.96 Å (159° apart), 1 Ac at 2.41 Å and 2 Tl at 2.87 Å", "O3": "2 Fe at 2.01 and 2.03 Å (156° apart), 1 Tl at 2.34 Å and 2 Ac at 2.62 and 2.99 Å"}, "shortest_distances_of_other_pairs_Å": {"Tl–Fe": 3.29, "Fe–Ac": 3.34, "Tl–Ac": 3.84, "Fe–Fe": 3.84}, "lowest_mixture_of_other_formulas": [{"formula": "AcFeO3", "space_group": "R-3c", "share_of_atoms": 0.5, "formation_energy_eV_per_atom": -2.849, "structure_is_by_analogy": true}, {"formula": "Fe2O3", "space_group": "R-3c", "share_of_atoms": 0.25, "formation_energy_eV_per_atom": -1.703, "structure_is_from": "the Materials Project"}, {"formula": "Tl2O3", "space_group": "Ia-3", "share_of_atoms": 0.25, "formation_energy_eV_per_atom": -0.872, "structure_is_from": "the Materials Project"}], "energy_above_that_mixture_meV_per_atom": 45}, "structure": {"cell": {"a": 5.652, "b": 7.842, "c": 5.506}, "sites": [["Tl", "2a", 0, 0, 0], ["Fe", "4d", 0, 0.2549, 0.4755], ["Ac", "2b", 0, 0.5, 0.9711], ["O", "2a", 0, 0, 0.6022], ["O", "2b", 0, 0.5, 0.4093], ["O", "8e", 0.2322, 0.1996, 0.2067]], "relaxed_in": "r²SCAN+U (U = 2.5 eV on Fe)", "before_relaxation": {"source": "a calculated one from the Alexandria database", "space_group": "Imm2", "cell": {"a": 5.702, "b": 7.961, "c": 5.568}, "sites": [["Tl", "2a", 0, 0, 0], ["Fe", "4d", 0, 0.2548, 0.4754], ["Ac", "2b", 0, 0.5, 0.9684], ["O", "2a", 0, 0, 0.6014], ["O", "2b", 0, 0.5, 0.4001], ["O", "8e", 0.2344, 0.1968, 0.2084]]}}, "notes_on_the_results": {"notes": ["Through its 7 O, Tl shares edges with 6 Fe and 6 Ac, and corners with 2 Tl and 2 Fe. Through its 6 O, Fe shares faces with 3 Ac, edges with 3 Tl and 1 Ac, and corners with 1 Tl and 6 Fe (Fe–O–Fe 142 to 159°). Through its 11 O, Ac shares faces with 6 Fe, edges with 6 Tl and 2 Fe, and corners with 10 Ac.", "Occupations of the d shells' natural orbitals, out of 1 for each spin, with U = 2.5 eV on Fe: Fe, majority 1.00 × 3, 0.99 × 2 and minority 0.28, 0.27, 0.10, 0.09 × 2.", "The band gap is indirect, from the zone-boundary point k = (0, 0.5, 0.5) to Γ. The least direct gap lies at Γ. Here k is in the reciprocal axes of the conventional cell."]}, "run_times": {"relaxation_and_ground_state": ["The learned potential PET-OMat, first guess at the structure, which DFT may not use (10 atoms): 8 s on 4 vCPUs (AMD EPYC).", "Our DFT code, r²SCAN+U single point, 11 runs: from 10 s (10 atoms, 144 k-points, light settings) to 39 s (20 atoms, 72 k-points, spin-polarised, light settings) on 4 vCPUs (AMD EPYC), summing to 3.7 min.", "Our DFT code, r²SCAN+U single point, 8 runs: from 10 s (10 atoms, 144 k-points, light settings) to 2.1 min (20 atoms, 90 k-points, spin-polarised, light settings) on 16 vCPUs, summing to 6.0 min.", "Our DFT code, r²SCAN+U search for the lowest filling of the orbitals (10 atoms, 3×3×3 k-mesh, spin-polarised, light settings): 11 s on 4 vCPUs (AMD EPYC).", "Our DFT code, r²SCAN+U relaxation, 3 runs (10 atoms, spin-polarised): from 51 s (4×4×4 k-mesh, 7 steps) to 1.8 min (300 k-points, 8 steps) on 16 vCPUs (Intel Xeon), summing to 3.6 min.", "Our DFT code, r²SCAN+U single point with band energies, 2 runs (10 atoms, 300 k-points, spin-polarised): 16 s (bands at 15 k-points) and 28 s (bands at 284 k-points) on 16 vCPUs (AMD EPYC).", "Our DFT code, r²SCAN+U single point with band energies (10 atoms, 5×5×5 k-mesh, bands at 15 k-points, spin-polarised): 27 s on 4 vCPUs (AMD EPYC).", "Our DFT code, r²SCAN+U+SOC single point with band energies (10 atoms, 5×5×5 k-mesh, bands at 15 k-points): 61 s on 16 vCPUs (Intel Xeon).", "Together these used 3.3 vCPU-hours."]}}